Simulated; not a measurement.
{"formula": "CuWO4", "space_group": "P-1", "property": "formation and cohesive energy", "units": {"formation energy": "eV per atom", "cohesive energy": "eV per atom"}, "notes": ["The measured volume is a single paper's, mostly at room temperature, and other papers' can differ from it by 1 or 2%.", "These energies are for 0 K, without zero-point motion, and without spin–orbit coupling unless their method names it.", "The starting structure is a measured one from the Crystallography Open Database, with 12 atoms in the primitive cell.", "The ground states with a U are in PBE+U (U = 6.2 eV on W) and r²SCAN+U (U = 3 eV on Cu and 3 eV on W).", "Each ground state has the lowest of a few collinear magnetic orders, which needn't be the real crystal's.", "A method without structure_from relaxed the crystal itself. Its time sums all of its runs on this crystal, with any search of magnetic orders. A method with structure_from starts from that ground state, whose runs its time leaves out, and so does one with relaxed_again_from, which then relaxes the crystal by its own method. Runs on elements and free atoms, which many crystals share, are mostly left out too. Machines differ, so like runs' times can differ severalfold. K-points are counted before symmetry."], "calculated": {"the local density approximation": [{"method": "LDA", "program": "our DFT code", "notes": ["Its PAW files were made for PBE, and in tests two programs' LDA formation energies typically differed by 0.01 eV per atom, and by 0.02 in oxides."], "values": {"formation energy": -1.869}, "volume_above_measured_percent": -5.0, "magnetic_order": "antiferromagnetic", "vCPU_hours": 3.3, "longest_run": "Our DFT code, LDA relaxation (24 atoms, 160 k-points, spin-polarised, 7 steps): 1.7 min on 16 vCPUs (Intel Xeon)"}], "GGAs": [{"method": "BLYP", "program": "our DFT code", "values": {"formation energy": -1.735}, "volume_above_measured_percent": 15.8, "magnetic_order": "antiferromagnetic", "vCPU_hours": 2.9, "longest_run": "Our DFT code, BLYP relaxation (12 atoms, 140 k-points, spin-polarised, 10 steps): 68 s on 16 vCPUs (Intel Xeon)"}, {"method": "PBE", "program": "VASP 6.6.1", "values": {"formation energy": -1.585}, "volume_above_measured_percent": 7.7, "magnetic_order": "antiferromagnetic"}, {"method": "PBE", "program": "our DFT code", "values": {"formation energy": -1.586}, "volume_above_measured_percent": 8.0, "magnetic_order": "antiferromagnetic", "vCPU_hours": 2.3, "longest_run": "Our DFT code, PBE relaxation (24 atoms, 72 k-points, spin-polarised, 7 steps): 52 s on 16 vCPUs (AMD EPYC)"}, {"method": "PBEsol", "program": "our DFT code", "values": {"formation energy": -1.628}, "volume_above_measured_percent": 0.0, "magnetic_order": "antiferromagnetic", "vCPU_hours": 2.5, "longest_run": "Our DFT code, PBEsol single point with band energies (24 atoms, 384 k-points, bands at 252 k-points, spin-polarised): 3.1 min on 16 vCPUs (Intel Xeon)"}, {"method": "PBEsol", "program": "VASP 6.6.1", "values": {"formation energy": -1.631}, "volume_above_measured_percent": -0.1, "magnetic_order": "antiferromagnetic"}, {"method": "revPBE", "program": "our DFT code", "caution": "Some of these results are doubtful; see the notes after them.", "values": {"formation energy": -1.459}, "volume_above_measured_percent": 18.9, "magnetic_order": "antiferromagnetic", "vCPU_hours": 2.4, "longest_run": "Our DFT code, revPBE single point with band energies (24 atoms, 140 k-points, bands at 231 k-points, spin-polarised): 2.3 min on 16 vCPUs (Intel Xeon)", "notes_on_the_results": {"notes": ["Its relaxation moved far from the starting structure, so its bonding may differ from the real crystal's."]}}, {"method": "RPBE", "program": "our DFT code", "caution": "Some of these results are doubtful; see the notes after them.", "values": {"formation energy": -1.461}, "volume_above_measured_percent": 22.2, "magnetic_order": "antiferromagnetic", "vCPU_hours": 2.3, "longest_run": "Our DFT code, RPBE single point with band energies (24 atoms, 140 k-points, bands at 231 k-points, spin-polarised): 72 s on 16 vCPUs (AMD EPYC)", "notes_on_the_results": {"notes": ["Its relaxation moved far from the starting structure, so its bonding may differ from the real crystal's."]}}], "GGAs with dispersion forces": [{"method": "BEEF-vdW", "program": "VASP 6.6.1", "values": {"formation energy": -1.589}, "volume_above_measured_percent": 9.3, "magnetic_order": "antiferromagnetic"}, {"method": "optB86b-vdW", "program": "VASP 6.6.1", "values": {"formation energy": -1.729}, "volume_above_measured_percent": 1.1, "magnetic_order": "antiferromagnetic"}, {"method": "optB88-vdW", "program": "VASP 6.6.1", "values": {"formation energy": -1.818}, "volume_above_measured_percent": 2.3, "magnetic_order": "antiferromagnetic"}, {"method": "PBE+D3", "program": "our DFT code", "values": {"formation energy": -1.569}, "volume_above_measured_percent": 2.1, "magnetic_order": "antiferromagnetic", "vCPU_hours": 1.3, "longest_run": "Our DFT code, PBE+D3 single point with band energies (12 atoms, 288 k-points, bands at 468 k-points, spin-polarised): 49 s on 16 vCPUs (Intel Xeon)"}, {"method": "rev-vdW-DF2", "program": "VASP 6.6.1", "values": {"formation energy": -1.719}, "volume_above_measured_percent": 1.7, "magnetic_order": "antiferromagnetic"}, {"method": "revPBE+D3", "program": "our DFT code", "values": {"formation energy": -1.432}, "volume_above_measured_percent": 1.9, "magnetic_order": "antiferromagnetic", "vCPU_hours": 2.0, "longest_run": "Our DFT code, revPBE+D3 single point with band energies (24 atoms, 160 k-points, bands at 252 k-points, spin-polarised): 88 s on 16 vCPUs (Intel Xeon)"}, {"method": "rVV10", "program": "VASP 6.6.1", "values": {"formation energy": -1.779}, "volume_above_measured_percent": 4.2, "magnetic_order": "antiferromagnetic"}, {"method": "vdW-DF-cx", "program": "VASP 6.6.1", "values": {"formation energy": -1.658}, "volume_above_measured_percent": -0.2, "magnetic_order": "antiferromagnetic"}, {"method": "vdW-DF2", "program": "VASP 6.6.1", "values": {"formation energy": -1.917}, "volume_above_measured_percent": 11.2, "magnetic_order": "antiferromagnetic"}, {"method": "vdW-DF3-opt2", "program": "VASP 6.6.1", "values": {"formation energy": -1.751}, "volume_above_measured_percent": 0.9, "magnetic_order": "antiferromagnetic"}], "meta-GGAs": [{"method": "LAK", "program": "VASP 6.6.1", "values": {"formation energy": -1.931}, "volume_above_measured_percent": 3.5, "magnetic_order": "antiferromagnetic"}, {"method": "MS2", "program": "VASP 6.6.1", "values": {"formation energy": -1.638}, "volume_above_measured_percent": 0.7, "magnetic_order": "antiferromagnetic"}, {"method": "revTPSS", "program": "VASP 6.6.1", "notes": ["In our tests this functional took one or more elements, which it isn't run on, to energies that seem too low by over 0.1 eV per atom. A compound could do the same."], "values": {"formation energy": -1.52}, "volume_above_measured_percent": 1.2, "magnetic_order": "antiferromagnetic"}, {"method": "r²SCAN", "program": "our DFT code", "values": {"formation energy": -1.795, "cohesive energy": 5.67}, "volume_above_measured_percent": 0.2, "magnetic_order": "antiferromagnetic", "vCPU_hours": 1.7, "longest_run": "Our DFT code, r²SCAN single point with band energies (24 atoms, 160 k-points, bands at 155 k-points, spin-polarised): 42 s on 16 vCPUs (AMD EPYC)"}, {"method": "r²SCAN", "program": "VASP 6.6.1", "values": {"formation energy": -1.798, "cohesive energy": 5.65}, "volume_above_measured_percent": 0.2, "magnetic_order": "antiferromagnetic"}, {"method": "r²SCAN+D3", "program": "our DFT code", "values": {"formation energy": -1.791}, "volume_above_measured_percent": -1.3, "magnetic_order": "antiferromagnetic", "vCPU_hours": 2.4, "longest_run": "Our DFT code, r²SCAN+D3 single point with band energies (24 atoms, 160 k-points, bands at 155 k-points, spin-polarised): 1.7 min on 16 vCPUs (Intel Xeon)"}, {"method": "r²SCAN+D4", "program": "our DFT code", "values": {"formation energy": -1.818}, "volume_above_measured_percent": -1.0, "magnetic_order": "antiferromagnetic", "vCPU_hours": 2.6, "longest_run": "Our DFT code, r²SCAN+D4 relaxation (24 atoms, 160 k-points, spin-polarised, 6 steps): 72 s on 16 vCPUs (Intel Xeon)"}, {"method": "r²SCAN+rVV10", "program": "our DFT code", "values": {"formation energy": -1.832, "cohesive energy": 5.82}, "volume_above_measured_percent": -1.7, "magnetic_order": "antiferromagnetic", "vCPU_hours": 3.2, "longest_run": "Our DFT code, r²SCAN+rVV10 relaxation (24 atoms, 160 k-points, spin-polarised, 6 steps): 2.8 min on 16 vCPUs (Intel Xeon)"}, {"method": "r²SCAN+rVV10, corrected for spin–orbit coupling", "program": "our DFT code", "structure_from": "r²SCAN+rVV10", "spin_orbit_shift_from": {"formation energy": "r²SCAN+rVV10+SOC in our DFT code"}, "values": {"formation energy": -1.823}, "vCPU_hours": 1.6, "longest_run": "Our DFT code, r²SCAN+rVV10+SOC single point with band energies (24 atoms, 24 k-points, bands at 15 k-points): 5.9 min on 16 vCPUs (Intel Xeon)"}, {"method": "r²SCAN, corrected for spin–orbit coupling", "program": "our DFT code", "structure_from": "r²SCAN", "spin_orbit_shift_from": {"formation energy": "r²SCAN+SOC in our DFT code"}, "values": {"formation energy": -1.786}, "vCPU_hours": 0.48, "longest_run": "Our DFT code, r²SCAN+SOC single point with band energies (24 atoms, 24 k-points, bands at 16 k-points): 1.8 min on 16 vCPUs (AMD EPYC)"}], "functionals with a Hubbard U": [{"method": "PBE+U", "program": "our DFT code", "is_fitted_to_such_measurements": true, "notes": ["The reference energies of O₂, F₂, Cl₂ and each metal with a U, and most values of U, were fitted to measured formation enthalpies, which may have included this crystal's."], "values": {"formation energy": -1.703}, "volume_above_measured_percent": 7.9, "magnetic_order": "antiferromagnetic", "vCPU_hours": 2.2, "longest_run": "Our DFT code, PBE+U single point with band energies (24 atoms, 144 k-points, bands at 252 k-points, spin-polarised): 1.8 min on 16 vCPUs (Intel Xeon)"}, {"method": "r²SCAN+U", "program": "our DFT code", "is_fitted_to_such_measurements": true, "notes": ["The formation energy isn't corrected for the coupling, since this method fits the reference for elemental W to measurements.", "The reference energies of O₂, F₂, Cl₂ and each metal with a U, and most values of U, were fitted to measured formation enthalpies, which may have included this crystal's."], "values": {"formation energy": -1.744}, "volume_above_measured_percent": 0.4, "magnetic_order": "antiferromagnetic", "vCPU_hours": 1.8, "H100_GPU_hours": 0.0011, "longest_run": "Our DFT code, r²SCAN+U search for the lowest filling of the orbitals (12 atoms, 3×3×3 k-mesh, spin-polarised, light settings): 2.5 min on 4 vCPUs (Intel Xeon Platinum 8259CL)"}], "hybrid functionals": [{"method": "B3LYP", "program": "our DFT code", "values": {"formation energy": -1.812}, "volume_above_measured_percent": 7.6, "magnetic_order": "antiferromagnetic, undecided", "vCPU_hours": 7.0, "longest_run": "Our DFT code, B3LYP single point (12 atoms, 48 k-points, spin-polarised): 4.3 min on 16 vCPUs (Intel Xeon)"}, {"method": "HSE06", "program": "our DFT code", "values": {"formation energy": -1.66}, "volume_above_measured_percent": 2.6, "magnetic_order": "antiferromagnetic", "vCPU_hours": 7.2, "longest_run": "Our DFT code, HSE06 single point (24 atoms, 24 k-points, spin-polarised): 10 min on 16 vCPUs (Intel Xeon)"}, {"method": "HSE06+D3", "program": "our DFT code", "values": {"formation energy": -1.602}, "volume_above_measured_percent": -1.8, "magnetic_order": "antiferromagnetic", "vCPU_hours": 8.4, "longest_run": "Our DFT code, HSE06+D3 single point (24 atoms, 24 k-points, spin-polarised): 6.4 min on 16 vCPUs (AMD EPYC)"}, {"method": "HSEsol", "program": "our DFT code", "values": {"formation energy": -1.707}, "volume_above_measured_percent": -1.8, "magnetic_order": "antiferromagnetic", "vCPU_hours": 16, "longest_run": "Our DFT code, HSEsol relaxation (24 atoms, 24 k-points, spin-polarised, 7 steps): 27 min on 16 vCPUs (Intel Xeon)"}, {"method": "PBE0", "program": "our DFT code", "values": {"formation energy": -1.669}, "volume_above_measured_percent": 2.3, "magnetic_order": "antiferromagnetic", "vCPU_hours": 7.9, "longest_run": "Our DFT code, PBE0 relaxation (24 atoms, 24 k-points, spin-polarised, 7 steps): 7.2 min on 16 vCPUs (Intel Xeon)"}, {"method": "r²SCAN0", "program": "our DFT code", "values": {"formation energy": -1.833}, "volume_above_measured_percent": -1.3, "magnetic_order": "antiferromagnetic", "vCPU_hours": 5.7, "longest_run": "Our DFT code, r²SCAN0 relaxation (24 atoms, 24 k-points, spin-polarised, 8 steps): 4.0 min on 16 vCPUs (AMD EPYC)"}, {"method": "r²SCANh", "program": "our DFT code", "values": {"formation energy": -1.804}, "volume_above_measured_percent": -0.3, "magnetic_order": "antiferromagnetic", "vCPU_hours": 5.9, "longest_run": "Our DFT code, r²SCANh single point (24 atoms, 24 k-points, spin-polarised): 5.7 min on 16 vCPUs (Intel Xeon)"}, {"method": "HSE06, corrected for spin–orbit coupling", "program": "our DFT code", "structure_from": "HSE06", "spin_orbit_shift_from": {"formation energy": "r²SCAN+SOC in our DFT code"}, "values": {"formation energy": -1.651}, "vCPU_hours": 0.49, "longest_run": "Our DFT code, r²SCAN+SOC single point with band energies (24 atoms, 24 k-points, bands at 14 k-points): 1.8 min on 16 vCPUs (Intel Xeon)"}]}, "without_a_value": [{"methods": ["AM05 in VASP"], "why": "It ran, and gave no value of this that we count. Its report says: Elemental O couldn't be calculated in AM05, so there is no formation energy."}, {"methods": ["SCAN in VASP"], "why": "It gave no result. The electrons did not reach self-consistency."}, {"methods": ["r²SCAN-L in VASP"], "why": "Our set-up doesn't run it."}, {"methods": ["OFR2 in VASP"], "why": "Our set-up doesn't run it."}]}